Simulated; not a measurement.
{"formula": "MgH4C4O6", "space_group": "C2/c", "property": "orbital make-up of the electronic states", "method": {"name": "r²SCAN, with Löwdin's projections of the states", "program": "our DFT code", "known_error": "In our tests on 61 crystals, our DFT code and VASP agreed within 0.05 eV on a centre and 1 point on a share nine times in ten, but another choice of orbitals often changes a share by 10 to 60% of itself, and typically moves a centre by 0.1 eV, or by 0.3 for an early metal's d and 0.7 for a metal's p."}, "notes": ["Our DFT code projects the states on free atoms' orbitals, made orthogonal by Löwdin's method, and our own script averages over energy, so counts and shares are approximate.", "A shell's centre is the mean energy of the middle 80% of its filled states, over all its element's atoms, and its marks are the means around their 10% and 90% points. Its count includes its share of the bonds, so a formally empty shell has one too.", "What a shell has below the lowest energy that is counted, as in the 2s bands of N, O and F, is left out, so its count can be short.", "Energies are from the valence-band top, and states are counted down to −12 eV. A shell may have gaps between its marks, so its centre is a mean and needn't be a level. Weight in a distant band can pull a mark far out, and the centre too.", "The shares of the highest filled and the lowest empty state are means over any states that are degenerate with them. Those within 0.3 eV can differ, since a flatter band nearby can outweigh that state.", "The rest of the states lies in shells that aren't named, such as most elements' outer s, or in no orbital, as between the atoms. Most metals' empty p shells aren't projected on, so their neighbours' counts and shares take in part of that weight.", "The remaining notes are on the crystal's structure and ground state.", "The gap in r²SCAN is typically 20 to 30% too narrow, by our tests."], "structure": {"cell": {"a": 6.774, "b": 9.36, "c": 9.437, "beta": 108.1}, "sites": [["Mg", "4e", 0, 0.1434, 0.25], ["H", "8f", 0.0956, 0.1609, 0.5556], ["H", "8f", 0.0722, 0.3534, 0.9248], ["C", "8f", 0.1538, 0.283, 0.0166], ["C", "8f", 0.2271, 0.3695, 0.1608], ["O", "8f", 0.0215, 0.1733, 0.0372], ["O", "8f", 0.2123, 0.0061, 0.8457], ["O", "8f", 0.2242, 0.3047, 0.2782]], "relaxed_in": "r²SCAN", "starting_structure": "a measured one from the Crystallography Open Database"}, "values": {"filled_shells": {"H 1s": {"electrons_per_atom": 0.5, "centre_eV": -5.95, "lower_mark_eV": -9.5, "upper_mark_eV": -2.0}, "C 2p": {"electrons_per_atom": 2.2, "centre_eV": -5.82, "lower_mark_eV": -9.5, "upper_mark_eV": -1.8}, "O 2p": {"electrons_per_atom": 4.8, "centre_eV": -3.6, "lower_mark_eV": -7.8, "upper_mark_eV": -0.9}}, "shares_within_0.3_eV_of_the_valence_band_top_percent": {"O 2p": 77, "C 2p": 19, "H 1s": 1, "the rest": 4}, "shares_within_0.3_eV_of_the_conduction_band_bottom_percent": {"C 2p": 53, "O 2p": 36, "H 1s": 3, "the rest": 8}, "shares_of_the_highest_filled_state_percent": {"O 2p": 78, "C 2p": 19, "the rest": 3}, "shares_of_the_lowest_empty_state_percent": {"C 2p": 57, "O 2p": 34, "H 1s": 1, "the rest": 8}}, "ground_state": {"method": "r²SCAN", "program": "our DFT code", "energy_above_hull_meV_per_atom": 137, "magnetic_order": "none"}, "run_times": {"this_property": ["Our DFT code, r²SCAN single point with density of states (30 atoms, 75 k-points, 847-point k-mesh for the density of states): 38 s on 16 vCPUs (AMD EPYC)."]}}